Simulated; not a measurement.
{"formula": "Cu2CoGa", "space_group": "P4/mmm", "property": "relaxed structure and formation energy", "method": {"name": "r²SCAN", "program": "dft", "known_error": "On magnetic metals in our tests, it missed measured formation enthalpies by 0.08 eV per atom and volumes by 2% on average. Its competing phases and elements may have used any of our builds. Put on one zero, their energies agreed within 0.13 meV per atom in nine of ten, but about one magnetic run in fifty ended in another state."}, "notes": ["A learned potential took the relaxation's first steps, and DFT finished it. No distortion of lower symmetry was looked for, except any that an order of spins or orbitals brings, so the crystal may be unstable against one.", "The hull is built from a list of measured and predicted phases of these elements, in the same method. Most of those were relaxed by a learned potential and then loosely by DFT, which in a few left the potential's cell as it was.", "In our tests the cohesive energies of 22 transition metals missed by 0.4 eV per atom on average, and a compound carries its elements' errors in proportion.", "The states at the Fermi level are averaged over about 0.1 eV.", "The formation energy is relative to fcc Cu, ferromagnetic fcc Co (lower in r²SCAN than its usual form) and α-Ga.", "Our list of phases has no other structure of this formula, so none was compared.", "r²SCAN puts the magnetic metals Cr, Fe and Co too low in energy beside many of their compounds, so one that has been made can seem unstable, most of all where that element is among its competing phases. In our tests, the formation energies of CoSb, Co₂P, Zr₂Co, HfCo₂, FeGe, FeSi and Cr₃Si lay about 0.1 to 0.2 eV per atom above measured ones, but those of Pt's alloys with Cr or Fe (CrPt₃, FePt, FePt₃ and Fe₃Pt) lay about as far below.", "r²SCAN can give a metal moments that are too large, or that the real one lacks, and can choose the wrong order."], "structure": {"cell": {"a": 3.587, "c": 3.737}, "sites": [["Cu", "2e", 0, 0.5, 0.5], ["Co", "1a", 0, 0, 0], ["Ga", "1c", 0.5, 0.5, 0]], "relaxed_in": "r²SCAN", "before_relaxation": {"source": "a calculated one from the Alexandria database", "space_group": "P4/mmm", "cell": {"a": 3.545, "c": 3.834}, "sites": [["Cu", "2e", 0, 0.5, 0.5], ["Co", "1a", 0, 0, 0], ["Ga", "1c", 0.5, 0.5, 0]]}}, "values": {"formation_energy_eV_per_atom": -0.049, "energy_above_hull_meV_per_atom": 53, "cohesive_energy_eV_per_atom": 3.89, "band_gap_eV": 0.0, "states_at_fermi_level_per_eV_per_atom": 0.23, "unenhanced_sommerfeld_coefficient_mJ_per_K2_per_mol_of_atoms": 0.55, "density_g_per_cm3": 8.83, "volume_Å3_per_atom": 12.02, "magnetic_order": "ferromagnetic", "kind_of_order_is_decided_in_this_method": true, "net_moment_μB_per_formula_unit": 1.72, "dimensions_of_bonding": 3, "is_polar": false, "nearest_neighbours_Å": {"Co–Ga": 2.54, "Cu–Cu": 2.54}, "neighbours": {"Cu": "4 Cu at 2.54 Å, 4 Co at 2.59 Å and 4 Ga at 2.59 Å [cuboctahedron]", "Co": "4 Ga at 2.54 Å and 8 Cu at 2.59 Å [cuboctahedron]", "Ga": "4 Co at 2.54 Å and 8 Cu at 2.59 Å [cuboctahedron]"}, "shortest_distances_of_other_pairs_Å": {"Co–Co": 3.59, "Ga–Ga": 3.59}, "lowest_mixture_of_other_formulas": [{"formula": "Cu5Ga", "space_group": "P-62m", "share_of_atoms": 0.6, "formation_energy_eV_per_atom": -0.075, "structure_is_by_analogy": true}, {"formula": "CoGa", "space_group": "Pm-3m", "share_of_atoms": 0.3, "formation_energy_eV_per_atom": -0.189, "structure_is_from": "the Materials Project"}, {"formula": "Co", "share_of_atoms": 0.1}], "energy_above_that_mixture_meV_per_atom": 53}, "run_times": {"relaxation_and_ground_state": ["The learned potential PET-OMat, first guess at the structure, which DFT may not use (4 atoms): 7 s on 4 vCPUs (AMD EPYC).", "r²SCAN single point, 12 runs: from 6 s (4 atoms, 192 k-points, spin-polarised) to 36 s (16 atoms, 256 k-points, spin-polarised, light settings) on 4 vCPUs (AMD EPYC), summing to 3.5 min.", "r²SCAN single point (8 atoms, 900 k-points, spin-polarised): 18 s on 16 vCPUs (AMD EPYC).", "r²SCAN relaxation (4 atoms, 768 k-points, spin-polarised, 7 steps): 21 s on 4 vCPUs (AMD EPYC).", "r²SCAN relaxation, 4 runs (spin-polarised): from 12 s (8 atoms, 384 k-points, 6 steps) to 26 s (8 atoms, 900 k-points, 5 steps) on 16 vCPUs (AMD EPYC), summing to 72 s.", "r²SCAN single point with band energies (4 atoms, 4,312 k-points, bands at 382 k-points, spin-polarised): 13 s on 16 vCPUs (AMD EPYC).", "Together these used 43 vCPU-minutes."]}}